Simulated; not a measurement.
{"formula": "CaRuPtSi2", "space_group": "I-4m2", "property": "relaxed structure and formation energy", "method": {"name": "r²SCAN", "program": "dft", "known_error": "On alloys and other crystals with few anions or none in our tests, it missed measured formation enthalpies by 0.05 eV per atom and volumes by 1.5% on average. Its competing phases and elements may have used any of our builds. Put on one zero, their energies agreed within 0.13 meV per atom in nine of ten, but about one magnetic run in fifty ended in another state."}, "notes": ["A learned potential took the relaxation's first steps, and DFT finished it. No distortion of lower symmetry was looked for, except any that an order of spins or orbitals brings, so the crystal may be unstable against one.", "The values with spin–orbit coupling rest on a further run, with no atom moved. All the others leave it out.", "The hull is built from a list of measured and predicted phases of these elements, in the same method. Most of those were relaxed by a learned potential and then loosely by DFT, which in a few left the potential's cell as it was.", "In our tests the cohesive energies of 22 transition metals missed by 0.4 eV per atom on average, and a compound carries its elements' errors in proportion.", "The states at the Fermi level are averaged over about 0.1 eV.", "The formation energy is relative to fcc Ca, hcp Ru, fcc Pt and diamond Si.", "Our list of phases has no other structure of this formula, so none was compared."], "structure": {"cell": {"a": 4.095, "c": 10.048}, "sites": [["Ca", "2a", 0, 0, 0], ["Ru", "2c", 0, 0.5, 0.25], ["Pt", "2d", 0, 0.5, 0.75], ["Si", "4e", 0, 0, 0.3748]], "relaxed_in": "r²SCAN", "before_relaxation": {"source": "a calculated one from the Alexandria database", "space_group": "I-4m2", "cell": {"a": 4.123, "c": 10.071}, "sites": [["Ca", "2a", 0, 0, 0], ["Ru", "2c", 0, 0.5, 0.25], ["Pt", "2d", 0, 0.5, 0.75], ["Si", "4e", 0, 0, 0.3757]]}}, "values": {"formation_energy_eV_per_atom": -0.949, "energy_above_hull_meV_per_atom": 0, "cohesive_energy_eV_per_atom": 5.63, "band_gap_eV": 0.0, "states_at_fermi_level_per_eV_per_atom": 0.28, "unenhanced_sommerfeld_coefficient_mJ_per_K2_per_mol_of_atoms": 0.67, "density_g_per_cm3": 7.73, "volume_Å3_per_atom": 16.85, "magnetic_order": "none", "formation_energy_with_spin_orbit_eV_per_atom": -0.941, "band_gap_with_spin_orbit_eV": 0.0, "states_at_fermi_level_with_spin_orbit_per_eV_per_atom": 0.28, "dimensions_of_bonding": 3, "is_polar": false, "nearest_neighbours_Å": {"Pt–Si": 2.4, "Ru–Si": 2.4, "Ca–Si": 3.16}, "neighbours": {"Ca": "8 Si at 3.16 Å, 4 Ru at 3.24 Å and 4 Pt at 3.24 Å [2 more Si at 3.77 Å]", "Ru": "4 Si at 2.40 Å, 4 Pt at 2.90 Å and 4 Ca at 3.24 Å", "Pt": "4 Si at 2.40 Å, 4 Ru at 2.90 Å and 4 Ca at 3.24 Å", "Si": "2 Ru at 2.40 Å, 2 Pt at 2.40 Å, 1 Si at 2.52 Å and 4 Ca at 3.16 Å [1 more Ca at 3.77 Å]"}, "lowest_mixture_of_other_formulas": [{"formula": "Ca2RuPt3Si4", "space_group": "P-4m2", "share_of_atoms": 0.667, "formation_energy_eV_per_atom": -0.998, "structure_is_from": "Alexandria"}, {"formula": "CaRu2Si2", "space_group": "I4/mmm", "share_of_atoms": 0.333, "formation_energy_eV_per_atom": -0.786, "structure_is_by_analogy": true}], "energy_above_that_mixture_meV_per_atom": -21}, "notes_on_the_results": {"notes": ["The relaxed crystal is itself among the listed phases, one from Alexandria.", "No lower state came from starting with parallel or opposed spins.", "Its electrons could fill whole bands, but these overlap the next by at least 1.77 eV."]}, "run_times": {"relaxation_and_ground_state": ["The learned potential PET-MAD, first guess at the structure, which DFT may not use (5 atoms): 9 s on 4 vCPUs (Intel Xeon).", "r²SCAN single point, 11 runs: from 4 s (5 atoms, 400 k-points, light settings) to 27 s (10 atoms, 216 k-points, spin-polarised, light settings) on 4 vCPUs (AMD EPYC), summing to 2.0 min.", "r²SCAN single point (10 atoms, 256 k-points, spin-polarised, light settings): 14 s on 16 vCPUs (AMD EPYC).", "r²SCAN relaxation, 2 runs (5 atoms, 6 steps): 18 s (512 k-points) and 19 s (1,125 k-points) on 4 vCPUs (AMD EPYC).", "r²SCAN single point with band energies (5 atoms, 512 k-points, bands at 284 k-points): 19 s on 4 vCPUs (AMD EPYC).", "r²SCAN single point with density of states (5 atoms, 243 k-points, 1,944-point k-mesh for the density of states): 16 s on 4 vCPUs (AMD EPYC).", "r²SCAN+SOC single point with density of states (5 atoms, 243 k-points, 1,944-point k-mesh for the density of states): 12 s on 16 vCPUs (AMD EPYC).", "Together these used 20 vCPU-minutes."]}}